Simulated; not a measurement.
{"formula": "Ba2GaBiSb", "space_group": "Pmmn", "property": "relaxed structure and formation energy", "method": {"name": "r²SCAN+rVV10", "program": "dft"}, "notes": ["The values with spin–orbit coupling rest on a further run, with no atom moved. All the others leave it out.", "The hull is built from a list of measured and predicted phases of these elements, in the same method. Most of those were relaxed by a learned potential and then loosely by DFT, which in a few left the potential's cell as it was.", "Without spin–orbit coupling, which lowers free atoms of Tl, Pb, Bi and Po, the cohesive energy is too high.", "The states at the Fermi level are averaged over about 0.1 eV.", "Our list of phases has no other structure of this formula, so none was compared."], "values": {"formation_energy_eV_per_atom": -0.928, "energy_above_hull_meV_per_atom": 66, "cohesive_energy_eV_per_atom": 3.49, "band_gap_eV": 0.0, "states_at_fermi_level_per_eV_per_atom": 0.43, "unenhanced_sommerfeld_coefficient_mJ_per_K2_per_mol_of_atoms": 1.01, "density_g_per_cm3": 5.93, "volume_Å3_per_atom": 37.81, "magnetic_order": "none", "formation_energy_with_spin_orbit_eV_per_atom": -0.932, "band_gap_with_spin_orbit_eV": 0.0, "states_at_fermi_level_with_spin_orbit_per_eV_per_atom": 0.4, "dimensions_of_bonding": 3, "is_polar": false, "nearest_neighbours_Å": {"Ga–Sb": 2.63, "Ga–Bi": 2.82, "Ba–Sb": 3.55}, "neighbours": {"Ba": "3 Sb (2 at 3.55 and 1 at 3.59 Å), 3 Bi (1 at 3.63 and 2 at 3.74 Å) and 3 Ga (1 at 3.64 and 2 at 3.74 Å)", "Ga": "1 Sb at 2.63 Å, 2 Bi at 2.82 Å and 6 Ba (2 at 3.64 and 4 at 3.74 Å)", "Bi": "2 Ga at 2.82 Å (127° apart) and 6 Ba (2 at 3.63 and 4 at 3.74 Å)", "Sb": "1 Ga at 2.63 Å and 6 Ba (4 at 3.55 and 2 at 3.59 Å)"}, "lowest_mixture_of_other_formulas": [{"formula": "Ba3GaSb3", "space_group": "Pnma", "share_of_atoms": 0.467, "formation_energy_eV_per_atom": -1.123, "structure_is_from": "the Materials Project"}, {"formula": "Ba3GaBi3", "space_group": "Cmce", "share_of_atoms": 0.311, "formation_energy_eV_per_atom": -0.986, "structure_is_by_analogy": true}, {"formula": "Ba2Bi3", "space_group": "Immm", "share_of_atoms": 0.111, "formation_energy_eV_per_atom": -0.952, "structure_is_from": "the Materials Project"}, {"formula": "BaGa4", "space_group": "I4/mmm", "share_of_atoms": 0.111, "formation_energy_eV_per_atom": -0.527, "structure_is_from": "the Materials Project"}], "energy_above_that_mixture_meV_per_atom": 66}, "structure": {"origin_choice": 2, "cell": {"a": 5.051, "b": 9.007, "c": 8.312}, "sites": [["Ba", "4e", 0.25, 0.0017, 0.2318], ["Ga", "2a", 0.25, 0.25, 0.5779], ["Bi", "2b", 0.25, 0.75, 0.5734], ["Sb", "2a", 0.25, 0.25, 0.8942]], "relaxed_in": "r²SCAN+rVV10", "before_relaxation": {"source": "a calculated one from the Alexandria database", "space_group": "P2_1/m", "cell": {"a": 8.482, "b": 5.32, "c": 8.67, "beta": 91.61}, "sites": [["Ba", "2e", 0.2092, 0.25, 0.4965], ["Ba", "2e", 0.2417, 0.25, 0.9944], ["Ga", "2e", 0.5726, 0.25, 0.6872], ["Bi", "2e", 0.5734, 0.25, 0.2775], ["Sb", "2e", 0.8866, 0.25, 0.7633]]}}, "notes_on_the_results": {"notes": ["DFT reaches this structure both by itself and after a learned potential has taken the relaxation's first steps. No distortion of lower symmetry was looked for, except any that an order of spins or orbitals brings, so the crystal may be unstable against one.", "The crystal's relaxation began in space group P2_1/m with 10 atoms in the primitive cell, and ended within 0.03 Å of the higher symmetry of space group Pmmn.", "The formation energy is relative to bcc Ba, α-Ga, rhombohedral Bi and rhombohedral Sb.", "No lower state came from starting with parallel or opposed spins."], "on_the_method": {"known_error": "On compounds with a large volume per atom in our tests, it missed measured formation enthalpies by 0.06 eV per atom and volumes by 1.7% on average. Its competing phases and elements may have used any of our builds. Put on one zero, their energies agreed within 0.13 meV per atom in nine of ten, but about one magnetic run in fifty ended in another state."}}, "run_times": {"relaxation_and_ground_state": ["The learned potential PET-MAD, first guess at the structure, which DFT may not use (10 atoms): 12 s on 4 vCPUs (AMD EPYC).", "r²SCAN+rVV10 single point, 5 runs (10 atoms): from 13 s (24 k-points, spin-polarised) to 17 s (96 k-points, light settings) on 4 vCPUs (AMD EPYC), summing to 75 s.", "r²SCAN+rVV10 single point, 8 runs (light settings): from 6 s (10 atoms, 100 k-points) to 26 s (20 atoms, 48 k-points, spin-polarised) on 16 vCPUs (AMD EPYC), summing to 2.1 min.", "r²SCAN+rVV10 relaxation, 5 runs (10 atoms): from 14 s (48 k-points, 7 steps) to 43 s (96 k-points, spin-polarised, 7 steps) on 16 vCPUs (AMD EPYC), summing to 2.6 min.", "r²SCAN+rVV10 single point with band energies (10 atoms, 128 k-points, bands at 192 k-points): 18 s on 16 vCPUs (AMD EPYC).", "r²SCAN+rVV10 single point with density of states (10 atoms, 54 k-points, 432-point k-mesh for the density of states): 13 s on 16 vCPUs (AMD EPYC).", "r²SCAN+rVV10+SOC single point with density of states (10 atoms, 54 k-points, 432-point k-mesh for the density of states): 44 s on 16 vCPUs (AMD EPYC).", "Together these used 1.7 vCPU-hours."]}}